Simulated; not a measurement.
{"material": "amorphous SiO₂/largely crystalline HfO₂ with an oxide layer of 75% Nb and 25% Sn", "family": "dipole layers between amorphous silica and largely crystalline hafnia", "design": {"dopant": "Nb", "codopant": "Sn", "share": 25}, "added_cations_1e14_per_cm2": {"Nb": 5.44, "Sn": 1.81}, "method": "Learned potentials made this structure. NEP89 quenched the two films, and PET-MAD relaxed them, and then, with every mass set to 25 u, melted the middle of the stack at 5000 K, held it at 3200 K for 4.5 ps, cooled it to 1400 K in 9 ps and then to 100 K, and relaxed it. r²SCAN at 500 eV (PAW, Γ point, dipole correction) then relaxed it for up to 12 steps, towards 0.12 eV/Å. Atoms tagged 0 stayed where the potentials put them, and those tagged 2 moved as one body. The undoped stacks' and crystalline oxides' values were calculated beforehand in the DFT code, with the same PAW files. A threshold shift is the vacuum step of a blank, which is the same stack with a layer of HfO₂, less this stack's.", "check_against_measurements": "This method missed its check: for six elements, differences between mean shifts were 0.32 V off, where 0.25 was allowed and predicting no change gives 0.44. That supports a large change's direction, and not its size. The other quantities are unchecked. No measured shift was compared for Nb. No measured shift was compared for Sn.", "limits": "There is no silicon channel, gate metal or fixed charge, and the layer was put at the interface by hand. The potentials have no explicit long-range electrostatics. PET-MAD's energies favour large dipoles more than r²SCAN's do, so it probably exaggerates differences between layers. The slab's free faces can set its gap. The melt's height is fixed by an assumed volume for each oxide, which the added thickness mostly repeats.", "note": "This is one small glass. Its step scatters from glass to glass by 0.6 to 1.2 V, depending on the layer, so only the mean of many is a prediction. A state's shares are as the DFT code divides it among the atoms, and another division would give other shares.", "zero_of_the_shifts": "The blank only adds HfO₂ to HfO₂, which should shift nothing, yet its vacuum step lies 0.26 ± 0.05 V from that of the stack with no layer, for an unknown cause. So the zero of these shifts is unsure by about that much, and those from the blank were mostly more negative than the measured ones. This layer's mean shift is negative from the blank and positive from the stack with no layer, so the calculation doesn't show which way it moves a threshold.", "threshold_shift_of_all_cells_V": {"mean": -0.261, "standard_error": 0.077, "cells": 123, "mean_from_the_stack_with_no_layer": 0.012}, "r2SCAN": {"vacuum_step_hafnia_less_silica_eV": -3.178, "slab_gap_eV": 2.243, "highest_filled_state_shares": {"Si": 0.03, "O": 0.96, "Hf": 0.0, "Nb": 0.0, "Sn": 0.01}, "lowest_empty_state_shares": {"Si": 0.01, "O": 0.33, "Hf": 0.05, "Nb": 0.61, "Sn": 0.0}, "threshold_shift_V": 1.562, "largest_force_left_eV_per_angstrom": 0.077, "dopants": {"Nb": {"effective_coordination_number": 4.25, "oxygen_bond_angstrom": 1.897, "share_of_its_oxygens_on_Si": 0.33, "share_of_its_oxygens_on_Hf": 0.46}, "Sn": {"effective_coordination_number": 4.45, "oxygen_bond_angstrom": 1.961, "share_of_its_oxygens_on_Si": 0.62, "share_of_its_oxygens_on_Hf": 0.0}}, "Si_O_Si_bridges": 40, "oxygens_on_one_Si": 16, "O_O_bonds": 0}, "structure_from_the_learned_potentials": {"cell_angstrom": [10.5, 10.5, 30.0], "elements": "Si O Si O O O O O O Si O O O O Si Si O Si O Si O O O O Si O Si Si O O Si O O Si Si Si O O O Si O Si O O O Si Si Si Si O O O O O O O O O O O Si Si O O Si O O Si O O O O Hf O O O O O O O O O O O Hf Hf Hf O Hf O O O O O Hf Hf O O Hf O Hf O O O Hf O O O O Hf Hf O O Hf O O O O Hf Hf O O Hf Hf O O Hf O O Hf O O O Hf Hf O O O Hf O Hf O Hf O O O O O O Nb O O O O O Sn O O O Nb O O Nb O O Sn O Nb Nb O Nb", "tags": "111010101100101011100001100001100000100110101101111001101110001000011100111121222112111212221112212122221211222122212111211211122111122112212222111111111111111111111111111", "positions_angstrom": [[4.976, 9.408, 11.62], [9.988, 1.239, 10.204], [2.396, 8.535, 11.602], [9.895, 1.526, 6.324], [2.947, 1.036, 13.381], [2.95, 8.216, 5.602], [3.809, 8.577, 12.417], [3.954, 6.67, 9.027], [8.308, 0.656, 11.998], [8.818, 1.984, 11.069], [7.539, 0.433, 5.556], [5.524, 9.154, 5.527], [1.583, 7.151, 11.786], [8.316, 4.594, 7.968], [7.697, 9.686, 11.544], [4.426, 3.384, 8.85], [7.58, 0.511, 17.491], [7.296, 4.319, 9.235], [1.808, 2.161, 10.784], [0.412, 2.685, 6.867], [1.203, 8.597, 7.514], [1.874, 0.763, 8.492], [1.94, 2.366, 6.451], [7.389, 5.674, 10.206], [8.226, 6.489, 11.354], [10.326, 4.081, 6.302], [7.068, 9.426, 5.997], [8.041, 10.284, 8.597], [0.317, 2.795, 8.496], [5.308, 8.519, 10.277], [1.709, 0.037, 13.506], [9.375, 7.399, 7.548], [2.1, 6.208, 7.096], [9.219, 7.242, 5.93], [4.06, 9.236, 6.257], [2.875, 1.327, 7.302], [9.436, 2.937, 12.242], [3.12, 4.274, 8.522], [8.546, 5.795, 5.605], [9.32, 3.43, 16.427], [4.513, 0.355, 11.158], [1.636, 7.568, 6.324], [8.279, 8.142, 11.432], [5.764, 4.244, 8.497], [7.84, 3.012, 10.175], [3.491, 1.795, 17.129], [8.265, 1.59, 6.433], [4.102, 8.253, 9.25], [0.558, 6.71, 10.61], [4.556, 3.054, 10.39], [7.424, 10.112, 10.021], [0.289, 7.352, 5.397], [3.415, 0.221, 6.258], [9.768, 5.983, 11.234], [2.749, 8.751, 10.022], [9.588, 9.929, 8.261], [7.667, 6.02, 12.827], [0.282, 0.73, 13.832], [6.696, 1.026, 14.635], [7.849, 1.303, 8.012], [10.303, 8.498, 8.311], [2.657, 5.803, 8.571], [1.385, 5.818, 9.571], [7.112, 9.356, 7.629], [8.732, 4.411, 6.424], [4.313, 8.902, 7.808], [8.168, 8.371, 5.396], [0.929, 1.697, 9.528], [1.446, 9.721, 12.131], [0.018, 8.035, 9.831], [4.19, 2.051, 7.948], [7.878, 3.098, 5.931], [4.225, 9.984, 19.404], [2.477, 5.652, 18.936], [9.42, 5.513, 19.337], [9.591, 0.681, 19.115], [0.734, 4.304, 24.603], [8.052, 4.038, 17.201], [4.235, 4.304, 24.603], [0.734, 9.553, 24.604], [9.486, 1.895, 22.594], [4.109, 0.764, 20.984], [2.227, 1.12, 16.36], [7.735, 9.552, 24.603], [7.749, 10.091, 19.338], [4.218, 4.59, 19.27], [5.964, 7.4, 20.463], [4.236, 9.553, 24.603], [2.492, 7.271, 20.475], [5.986, 9.87, 22.784], [5.983, 1.897, 22.594], [9.486, 9.87, 22.783], [7.711, 8.53, 20.716], [7.983, 3.285, 20.184], [7.468, 4.927, 18.868], [2.484, 8.402, 24.174], [4.232, 7.113, 24.541], [9.312, 1.927, 15.787], [9.486, 3.153, 24.176], [0.956, 9.246, 17.246], [4.236, 5.738, 23.073], [7.737, 4.304, 24.604], [7.738, 7.111, 24.544], [4.236, 1.863, 24.55], [9.429, 7.292, 20.488], [2.485, 4.622, 22.785], [5.965, 8.745, 18.783], [7.872, 6.964, 17.687], [9.486, 4.617, 22.781], [5.986, 3.153, 24.177], [9.486, 8.402, 24.175], [7.828, 0.842, 20.983], [0.735, 7.111, 24.548], [4.237, 0.491, 23.078], [2.479, 7.148, 22.59], [4.232, 5.959, 20.877], [0.736, 1.862, 24.549], [2.363, 0.568, 19.129], [5.81, 7.626, 16.946], [0.727, 9.832, 19.254], [2.487, 1.9, 22.595], [9.416, 8.648, 18.839], [9.603, 2.098, 20.514], [2.485, 3.155, 24.178], [0.768, 0.814, 21.009], [0.784, 6.005, 20.823], [2.475, 2.053, 20.444], [5.986, 4.62, 22.785], [5.986, 7.146, 22.592], [6.101, 2.256, 20.506], [7.527, 5.991, 20.816], [0.765, 3.295, 20.018], [3.919, 8.228, 16.62], [7.736, 0.488, 23.076], [0.735, 5.74, 23.074], [4.489, 2.672, 16.22], [4.303, 8.493, 20.835], [7.735, 1.861, 24.546], [0.737, 0.49, 23.077], [5.912, 3.584, 18.926], [7.738, 5.737, 23.074], [9.488, 7.146, 22.592], [5.985, 8.403, 24.174], [2.486, 9.874, 22.786], [3.2, 2.849, 18.408], [9.057, 6.714, 15.346], [6.644, 9.054, 15.9], [4.18, 0.267, 17.411], [4.178, 3.287, 20.773], [0.644, 5.004, 18.748], [1.282, 3.33, 13.976], [5.968, 0.692, 19.368], [6.366, 9.476, 12.451], [5.639, 6.11, 18.694], [2.107, 9.448, 14.692], [3.561, 1.997, 11.7], [0.113, 3.751, 17.412], [0.665, 8.472, 20.714], [4.502, 3.183, 12.987], [10.264, 2.564, 13.92], [6.839, 3.82, 14.491], [9.291, 9.319, 15.887], [2.59, 9.641, 16.468], [2.614, 8.637, 19.027], [9.39, 4.233, 14.984], [5.388, 2.482, 14.5], [6.308, 6.25, 15.547], [7.682, 5.435, 14.591], [7.795, 0.031, 15.799], [0.377, 6.516, 17.54], [9.464, 7.66, 16.861]]}, "structure_after_r2SCAN": {"cell_angstrom": [10.5, 10.5, 30.0], "elements": "Si O Si O O O O O O Si O O O O Si Si O Si O Si O O O O Si O Si Si O O Si O O Si Si Si O O O Si O Si O O O Si Si Si Si O O O O O O O O O O O Si Si O O Si O O Si O O O O Hf O O O O O O O O O O O Hf Hf Hf O Hf O O O O O Hf Hf O O Hf O Hf O O O Hf O O O O Hf Hf O O Hf O O O O Hf Hf O O Hf Hf O O Hf O O Hf O O O Hf Hf O O O Hf O Hf O Hf O O O O O O Nb O O O O O Sn O O O Nb O O Nb O O Sn O Nb Nb O Nb", "tags": "111010101100101011100001100001100000100110101101111001101110001000011100111121222112111212221112212122221211222122212111211211122111122112212222111111111111111111111111111", "positions_angstrom": [[4.95, 9.453, 11.65], [10.004, 1.27, 10.252], [2.363, 8.634, 11.636], [9.895, 1.526, 6.324], [2.892, 1.23, 13.432], [2.95, 8.216, 5.602], [3.771, 8.655, 12.464], [3.954, 6.67, 9.027], [8.284, 0.686, 12.006], [8.802, 2.011, 11.07], [7.539, 0.433, 5.556], [5.524, 9.154, 5.527], [1.516, 7.275, 11.844], [8.316, 4.594, 7.968], [7.679, 9.712, 11.548], [4.426, 3.384, 8.85], [7.313, 0.859, 17.577], [7.292, 4.326, 9.224], [1.818, 2.208, 10.763], [0.412, 2.685, 6.867], [1.203, 8.597, 7.514], [1.874, 0.763, 8.492], [1.94, 2.366, 6.451], [7.394, 5.677, 10.222], [8.212, 6.519, 11.359], [10.326, 4.081, 6.302], [7.068, 9.426, 5.997], [8.041, 10.284, 8.597], [0.317, 2.795, 8.496], [5.265, 8.562, 10.308], [1.631, 0.249, 13.512], [9.375, 7.399, 7.548], [2.1, 6.208, 7.096], [9.219, 7.242, 5.93], [4.06, 9.236, 6.257], [2.875, 1.327, 7.302], [9.351, 3.008, 12.253], [3.12, 4.274, 8.522], [8.546, 5.795, 5.605], [9.075, 3.703, 16.478], [4.494, 0.416, 11.241], [1.636, 7.568, 6.324], [8.266, 8.17, 11.455], [5.764, 4.244, 8.497], [7.821, 3.015, 10.167], [3.192, 2.136, 17.193], [8.265, 1.59, 6.433], [4.079, 8.262, 9.254], [0.554, 6.754, 10.641], [4.594, 3.072, 10.391], [7.416, 10.12, 10.022], [0.289, 7.352, 5.397], [3.415, 0.221, 6.258], [9.76, 6.023, 11.277], [2.733, 8.779, 10.051], [9.588, 9.929, 8.261], [7.598, 6.104, 12.849], [0.214, 0.975, 13.825], [6.426, 1.291, 14.719], [7.849, 1.303, 8.012], [10.303, 8.498, 8.311], [2.657, 5.803, 8.571], [1.424, 5.862, 9.632], [7.112, 9.356, 7.629], [8.732, 4.411, 6.424], [4.313, 8.902, 7.808], [8.168, 8.371, 5.396], [0.931, 1.707, 9.522], [1.451, 9.866, 12.166], [0.0, 8.054, 9.839], [4.19, 2.051, 7.948], [7.878, 3.098, 5.931], [3.92, 10.316, 19.484], [2.156, 5.978, 19.052], [9.124, 5.791, 19.455], [9.274, 1.014, 19.219], [0.407, 4.673, 24.691], [7.82, 4.289, 17.301], [3.908, 4.673, 24.691], [0.408, 9.922, 24.692], [9.16, 2.264, 22.682], [3.776, 1.1, 21.066], [1.932, 1.445, 16.428], [7.408, 9.921, 24.691], [7.422, 10.428, 19.421], [3.908, 4.926, 19.357], [5.652, 7.739, 20.534], [3.909, 9.921, 24.691], [2.172, 7.609, 20.562], [5.659, 10.239, 22.872], [5.657, 2.266, 22.682], [9.159, 10.238, 22.871], [7.404, 8.875, 20.813], [7.668, 3.625, 20.276], [7.175, 5.262, 18.913], [2.157, 8.771, 24.262], [3.905, 7.481, 24.629], [9.094, 2.181, 15.872], [9.159, 3.522, 24.264], [0.675, 9.576, 17.332], [3.909, 6.106, 23.161], [7.41, 4.672, 24.692], [7.411, 7.48, 24.632], [3.91, 2.232, 24.638], [9.102, 7.621, 20.557], [2.158, 4.991, 22.873], [5.678, 9.087, 18.869], [7.578, 7.216, 17.827], [9.159, 4.986, 22.869], [5.659, 3.521, 24.265], [9.159, 8.771, 24.263], [7.506, 1.193, 21.074], [0.408, 7.48, 24.636], [3.91, 0.859, 23.166], [2.153, 7.517, 22.678], [3.919, 6.304, 20.97], [0.409, 2.231, 24.637], [2.043, 0.905, 19.205], [5.551, 7.93, 17.001], [0.405, 10.169, 19.316], [2.16, 2.269, 22.683], [9.084, 8.978, 18.905], [9.282, 2.437, 20.604], [2.158, 3.523, 24.266], [0.453, 1.164, 21.1], [0.464, 6.349, 20.936], [2.158, 2.384, 20.52], [5.66, 4.989, 22.873], [5.659, 7.514, 22.68], [5.796, 2.61, 20.588], [7.215, 6.334, 20.896], [0.44, 3.62, 20.093], [3.672, 8.597, 16.743], [7.41, 0.856, 23.164], [0.408, 6.108, 23.162], [4.189, 3.0, 16.267], [4.003, 8.838, 20.921], [7.408, 2.23, 24.634], [0.41, 0.859, 23.165], [5.607, 3.932, 19.014], [7.411, 6.106, 23.162], [9.162, 7.514, 22.68], [5.658, 8.772, 24.261], [2.16, 10.243, 22.874], [2.902, 3.186, 18.474], [8.778, 6.962, 15.498], [6.457, 9.364, 16.068], [3.886, 0.624, 17.505], [3.858, 3.631, 20.86], [0.336, 5.316, 18.823], [1.092, 3.618, 14.015], [5.652, 1.044, 19.464], [6.353, 9.504, 12.465], [5.318, 6.448, 18.774], [1.936, 9.714, 14.774], [3.549, 2.079, 11.689], [-0.12, 4.08, 17.442], [0.332, 8.807, 20.775], [4.371, 3.393, 12.951], [10.118, 2.782, 13.967], [6.533, 4.099, 14.676], [9.051, 9.628, 15.961], [2.317, 9.973, 16.557], [2.303, 8.97, 19.131], [9.137, 4.482, 15.027], [5.1, 2.74, 14.56], [6.082, 6.596, 15.571], [7.439, 5.677, 14.646], [7.581, 0.378, 15.89], [0.066, 6.87, 17.694], [9.156, 7.982, 16.948]]}, "run_times": ["melt and quench of 2 cells with the learned potential PET-MAD, 64 runs (171 atoms): 3,361 to 6,929 s each on 4 vCPUs (AMD EPYC, Intel Xeon).", "r²SCAN relaxation, 128 runs (171 atoms): 155 to 892 s each on 16 vCPUs (AMD EPYC, Intel Xeon).", "HSE06 single point, 4 runs (171 atoms): 633 to 824 s each on 16 vCPUs (AMD EPYC, Intel Xeon)."]}